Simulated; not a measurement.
{"formula": "Sr2WN3", "space_group": "P-1", "property": "Seebeck coefficient against doping and temperature", "of": {"carriers": "holes"}, "method": {"name": "Boltzmann equation at a constant relaxation time, on HSE06's bands with spin–orbit coupling, as our own script fitted them to its levels and r²SCAN's", "program": "The DFT code and BoltzTraP2 26.3.1", "known_error": "In our only tests with gaps over 1 eV in r²SCAN, on three oxides and TiCoSb, whose gaps reach 2.2 eV, it fell short of all 14 measured coefficients, typically by a third."}, "notes": ["BoltzTraP2 interpolated the bands from 407 k-points that symmetry leaves distinct, and misses further points near the edges by about 1 meV.", "Each mass is that of one parabolic band with as many holes and the same conductivity or Seebeck coefficient.", "The values without an axis are for grains of all orientations side by side. In so low a symmetry the axes are the conductivity's principal ones, which are found anew at each doping and temperature.", "While one sign of carrier conducts, the coefficient depends on how the relaxation time changes with energy, and not on its length. The second set of values has scattering in proportion to the density of states, which in doped crystals missed measurements by more, nearly always falling short, and sometimes had the wrong sign.", "The highest power factor is sought among the dopings of 10¹⁷ to 10²¹ per cm³ that give the coefficient the carriers' own sign, and leave the Fermi level within 0.5 eV of the gap.", "Doping only moves the Fermi level in the static crystal's bands, which is crude at 10²¹ per cm³. Phonon drag and polarons are left out, and whether the crystal can be so doped or so heated isn't calculated.", "The remaining notes are on the crystal's structure and ground state.", "The gap in r²SCAN is typically 20 to 30% too narrow, by our tests."], "caution": "Some of these results are doubtful; see the notes after them.", "structure": {"cell": {"a": 5.939, "b": 6.154, "c": 6.884, "alpha": 72.69, "beta": 68.51, "gamma": 63.92}, "sites": [["Sr", "2i", 0.0822, 0.1923, 0.1815], ["Sr", "2i", 0.3457, 0.5648, 0.2892], ["W", "2i", 0.3482, 0.0629, 0.6935], ["N", "2i", 0.0988, 0.3662, 0.7548], ["N", "2i", 0.3129, 0.9036, 0.4917], ["N", "2i", 0.4106, 0.829, 0.9239]], "relaxed_in": "r²SCAN", "starting_structure": "a guess, made by putting other elements into another crystal's structure, and relaxing or resizing it with learned potentials"}, "values": {"net_doping_per_cm3": [1e+18, 1e+19, 1e+20, 1e+21], "seebeck_coefficient_microvolt_per_K": {"300 K": [716, 517, 320, 129], "600 K": [763, 564, 366, 164], "900 K": [774, 578, 379, 174]}, "seebeck_coefficient_with_scattering_by_density_of_states_microvolt_per_K": {"300 K": [664, 466, 270, 90], "600 K": [737, 538, 340, 143], "900 K": [735, 565, 366, 165]}, "seebeck_coefficient_by_axis_microvolt_per_K": {"best conducting": {"300 K": [713, 514, 317, 125], "600 K": [759, 560, 362, 159], "900 K": [772, 575, 376, 171]}, "second": {"300 K": [738, 539, 341, 147], "600 K": [776, 577, 378, 175], "900 K": [782, 586, 387, 182]}, "third": {"300 K": [689, 491, 294, 109], "600 K": [754, 556, 358, 160], "900 K": [765, 578, 379, 177]}}, "conductivity_over_relaxation_time_1e18_per_ohm_m_s": {"300 K": [0.0065, 0.065, 0.64, 5.4], "600 K": [0.004, 0.04, 0.4, 3.5], "900 K": [0.0028, 0.028, 0.28, 2.5]}, "conductivity_over_relaxation_time_by_axis_1e18_per_ohm_m_s": {"best conducting": {"300 K": [0.013, 0.13, 1.3, 11], "600 K": [0.0079, 0.079, 0.78, 6.7], "900 K": [0.0054, 0.054, 0.54, 4.7]}, "second": {"300 K": [0.0042, 0.042, 0.42, 3.9], "600 K": [0.003, 0.03, 0.3, 2.7], "900 K": [0.0022, 0.022, 0.22, 2.0]}, "third": {"300 K": [0.0021, 0.021, 0.21, 1.5], "600 K": [0.0011, 0.011, 0.11, 0.94], "900 K": [0.00079, 0.0079, 0.078, 0.68]}}, "undoped_seebeck_coefficient_microvolt_per_K": {"900 K": -866}, "undoped_seebeck_coefficient_with_scattering_by_density_of_states_microvolt_per_K": {"900 K": -972}, "undoped_seebeck_coefficient_by_axis_microvolt_per_K": {"best conducting": {"900 K": -980}, "second": {"900 K": -716}, "third": {"900 K": -875}}, "undoped_conductivity_over_relaxation_time_1e18_per_ohm_m_s": {"900 K": 0.00037}, "undoped_conductivity_over_relaxation_time_by_axis_1e18_per_ohm_m_s": {"best conducting": {"900 K": 0.00045}, "second": {"900 K": 0.00036}, "third": {"900 K": 0.00031}}, "undoped_carriers_of_each_sign_per_cm3": {"900 K": 1.1e+16}, "fermi_level_below_the_valence_band_top_eV": {"300 K": [-0.16, -0.1, -0.04, 0.03], "600 K": [-0.38, -0.26, -0.14, -0.01], "900 K": [-0.6, -0.43, -0.25, -0.06]}, "conductivity_mass_in_electron_masses": {"300 K": [4.3, 4.3, 4.4, 5.3], "600 K": [7.0, 7.0, 7.1, 8.2], "900 K": [10, 10, 10, 11]}, "seebeck_mass_in_electron_masses": {"300 K": [5.6, 5.6, 5.5, 4.9], "600 K": [4.0, 4.0, 4.0, 3.5], "900 K": [3.0, 3.0, 2.9, 2.6]}, "highest_power_factor_over_relaxation_time_1e10_W_per_m_K2_s": {"300 K": 10, "600 K": 9.7, "900 K": 7.7}, "doping_at_that_power_factor_per_cm3": {"300 K": 5e+20, "600 K": 7e+20, "900 K": 7e+20}, "seebeck_coefficient_at_that_power_factor_microvolt_per_K": {"300 K": 182, "600 K": 198, "900 K": 203}, "gap_of_these_bands_eV": 1.71}, "ground_state": {"method": "r²SCAN", "program": "dft", "energy_above_hull_meV_per_atom": 31, "magnetic_order": "none"}, "notes_on_the_results": {"notes": ["The bands are r²SCAN's, corrected by a fit to HSE06's own levels at 44 k-points. Near the edges the fit misses a point that is left out of it by about 2 meV, on average.", "The bands have a gap of 1.71 eV, against a gap of 1.16 eV in r²SCAN with spin–orbit coupling.", "Within 0.3 eV of their top, the valence bands have maxima at a point near k = (0.07, 0.28, −0.27) (2 valleys). Here k is in the reciprocal axes of the conventional cell. Valleys with a barrier of under 15 meV between them count as one.", "At 900 K and light doping, the undoped crystal's own electrons and holes shrink the second set's values, which then hang on the gap.", "The undoped values hang on the gap, and the coefficient above all on the assumption that electrons and holes have the same relaxation time. At 900 K they hold only for a perfect crystal, since a real one's defects can outnumber so few carriers. At 900 K the coefficient can be tens of μV/K off, since the sums count no state over 18 kT from the Fermi level. At 300 and 600 K the gap is too wide for the sums to give them."]}, "run_times": {"this_property": ["r²SCAN+SOC single point with band energies, 6 runs (12 atoms, 48 k-points): from 8 s (bands at 14 k-points) to 38 s (bands at 119 k-points) on 16 vCPUs, summing to 2.6 min.", "Gaussian-process model of a hybrid's correction to the bands, 3 runs: 1 s each on 4 vCPUs (AMD EPYC), summing to 3 s.", "HSE06+SOC single point with band energies, 2 runs (12 atoms, 3×3×3 k-mesh, light settings): 2.2 min (bands at 12 k-points) and 2.5 min (bands at 18 k-points) on 16 vCPUs (Intel Xeon).", "BoltzTraP2, band interpolation and Boltzmann transport (12 atoms, 4 bands, 407 irreducible k-points): 6 s on 4 vCPUs (AMD EPYC).", "BoltzTraP2, band interpolation and search for valleys (12 atoms, 4 bands, 407 irreducible k-points): 5 s on 4 vCPUs (AMD EPYC).", "Together these used 2.0 vCPU-hours."]}}